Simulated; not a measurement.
{"formula": "NaScSeS", "space_group": "R3m", "property": "band gap under pressure", "method": {"name": "r²SCAN, from cells of slightly less and more volume with the shape and atoms relaxed, at 0 K", "program": "dft", "known_error": "In our tests of r²SCAN on nine mostly stiff crystals without moments, the gap's dE/d ln V was on average 1.0 eV from the measured one and its dE/dP 7 meV per GPa, though a soft crystal's error per GPa can be many times that."}, "notes": ["The remaining notes are on the crystal's structure and ground state.", "The gap in r²SCAN is typically 20 to 30% too narrow, by our tests."], "caution": "Some of these results are doubtful; see the notes after them.", "values": {"gap_slope_with_pressure_meV_per_GPa": -35.8, "gap_slope_with_log_volume_eV": 1.82, "least_direct_gap_slope_with_log_volume_eV": 0.0, "hydrostatic_bulk_modulus_GPa": 51.0}, "structure": {"cell": {"a": 3.842, "c": 20.189}, "sites": [["Na", "3a", 0, 0, 0], ["Sc", "3a", 0, 0, 0.493], ["Se", "3a", 0, 0, 0.2365], ["S", "3a", 0, 0, 0.7576]], "relaxed_in": "r²SCAN", "starting_structure": "a calculated one from the Open Quantum Materials Database"}, "ground_state": {"method": "r²SCAN", "program": "dft", "energy_above_hull_meV_per_atom": 7, "band_gap_eV": 1.74, "magnetic_order": "none"}, "notes_on_the_results": {"notes": ["With 2% less and more volume (steps of 0.02 in ln V), and the shape and atoms relaxed, the pressure changes by +1.07 and −0.97 GPa, which is a bulk modulus of 51.0 GPa. Each 1% of volume changes a by 0.27% and c by 0.46%.", "The r²SCAN gap changes by −37 meV when squeezed and by +36 meV when stretched, so dE/d ln V is 1.82 eV and dE/dP is −35.8 meV per GPa.", "The least direct gap changes by 0 meV when squeezed and by 0 meV when stretched, so its dE/d ln V is 0.00 eV and its dE/dP is 0.1 meV per GPa.", "A slope of under 1 eV in the volume is within the method's error, so even its sign is unsure."]}, "run_times": {"this_property": ["r²SCAN relaxation in a fixed cell, 5 runs (4 atoms, 500 k-points): from 8 s (1 step) to 15 s (4 steps) on 4 vCPUs (AMD EPYC), summing to 51 s.", "r²SCAN single point with band energies, 3 runs (4 atoms, 108 k-points): from 4 s to 5 s (both of those: bands at 35 k-points) on 4 vCPUs (AMD EPYC), summing to 13 s.", "Together these used 4.3 vCPU-minutes."]}}